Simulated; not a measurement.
{"material": "amorphous Hf₇₈Mg₂₂ oxide", "nominal_atomic_percent": {"Hf": 28.06, "Mg": 7.91, "O": 64.03}, "how_its_cells_were_made": "The learned potential PET-MAD-S 1.6 cooled 6 melts of about 100 atoms (starting temperature 4200 to 4400 K) at 93 to 280 K/ps, with its pressure corrected to DFT's, to 45% of their starting temperature, and then to 300 K in a few ps. VASP, in r²SCAN+rVV10 without spin, then relaxed each glass's atoms and volume at 0 K. Springs kept the hot anions from pairing. So fast a quench leaves more disorder than a real glass has, and the composition may really crystallise or unmix.", "cells": 6, "density": {"method": "The volume that VASP's r²SCAN+rVV10 gave after the learned potential's quench.", "known_error": "It was 4% from the measured density (root mean square) in 45 oxide glasses and dense films.", "g_per_cm3": 8.59}, "thermal_conductivity": {"method": "Calculated by the harmonic theory of Allen and Feldman, in r²SCAN+rVV10 without spin, by our plane-wave PAW DFT code. That relaxed each cell's atoms again at its volume, to 0.003 eV/Å, and found its force constants by perturbation theory, at 500 eV and Γ. They were interpolated to 4×4×4 wavevectors, with the long-ranged forces of the Born charges. A mode's diffusivity sums its couplings to the others by the heat flux, and we gave that sum's delta function a Gaussian's standard deviation of 1.1 to 1.2 meV, which is four spacings of the lower half of the modes. The modes have Bose–Einstein statistics, and the structure is frozen at every temperature. Anharmonicity, the long free paths of sound waves, any electrons' heat and a film's interfaces are left out.", "known_error": "It usually reads low, and it failed its check on films. For about 55 bulk oxide glasses at room temperature, it gave a median 0.8 of the measured value, and 0.65 to 1.1 for eight in ten. About a quarter of those were measured as diffusivities, which we multiplied by our own heat capacities. For 19 oxide and nitride films the median was 0.8 too, but that range was 0.5 to 1.6, and it predicted the changes between one laboratory's films no better than assuming none. In–Zn and In–Ga–Zn oxides read 0.45 to 0.75, and no oxide of Hf or Zr could be checked. Other temperatures are nearly unchecked, and the cold values can be much lower still, as Si₃N₄'s was at 100 K.", "numerical_tests": "In tests on three to fourteen oxide cells each, other k-points, a higher cutoff or HSE06 moved the value at 300 K by under 2%. Twice the atoms moved Al₂O₃'s by 2%, and SiO₂'s by −1 ± 8%. VASP's force constants, with our own sum, agreed within 3% in two cells.", "at_300_k_w_per_m_k": 0.856, "its_standard_error_over_the_cells": 0.008, "by_cell_at_300_k_w_per_m_k": {"1": 0.871, "2": 0.852, "3": 0.858, "4": 0.84, "5": 0.83, "6": 0.884}, "thermal_diffusivity_at_300_k_mm2_per_s": 0.328, "by_temperature_w_per_m_k": {"100 K": 0.407, "150 K": 0.572, "200 K": 0.698, "250 K": 0.79, "300 K": 0.856, "400 K": 0.938, "500 K": 0.983, "600 K": 1.01}}, "minimum_thermal_conductivity": {"method": "Cahill and Pohl's formula, for comparison, with the speeds of sound from Voigt's averages of VASP's r²SCAN+rVV10 elastic constants. For those a learned potential proposed how the ions follow a strain.", "known_error": "For about 75 oxides and nitrides, the value at 300 K was a median 1.0 times the measured one, and 0.7 to 1.6 for eight in ten. Such cells' Young's moduli average about a fifth under the measured ones, so the speeds are probably a tenth low.", "longitudinal_and_transverse_speeds_km_per_s": [5.05, 2.63], "at_300_k_w_per_m_k": 0.97, "at_high_temperature_w_per_m_k": 1.1}, "thermodynamics": {"method": "Our harmonic sums over the same r²SCAN+rVV10 modes of our DFT code, at constant volume.", "known_error": "They weren't checked against measurements. They leave out anharmonicity, expansion, the glass transition and the configurational entropy.", "heat_capacity_j_per_g_k": {"100 K": 0.123, "150 K": 0.187, "200 K": 0.238, "250 K": 0.276, "300 K": 0.304, "400 K": 0.339, "500 K": 0.358, "600 K": 0.37}, "vibrational_entropy_at_300_k_j_per_k_and_mole_of_atoms": 19.7, "zero_point_energy_mev_per_atom": 68.1}, "vibrations": {"method": "Our sums over the same harmonic r²SCAN+rVV10 modes and Allen–Feldman diffusivities of our DFT code, with the cells pooled. A participation ratio is 1 where all atoms share a mode's energy equally.", "known_error": "They weren't checked against measurements. In four cells of various glasses, VASP's wavenumbers agreed within about 5 cm⁻¹ (root mean square). So small a cell describes the lowest band poorly, and overstates a localised mode's participation ratio.", "columns": ["per cent of the modes", "their mean diffusivity in mm²/s", "per cent of the conductivity at 300 K", "their mean participation ratio at Γ", "per cent of the infrared intensity at Γ, by the Born charges of every cell"], "by_wavenumber_per_cm": {"0 to 50": [1.5, 0.927, 5.6, 0.21, 0.1], "50 to 100": [7.6, 0.48, 14.6, 0.23, 0.6], "100 to 150": [10.0, 0.374, 14.6, 0.25, 1.3], "150 to 200": [8.5, 0.318, 10.2, 0.3, 3.1], "200 to 250": [7.7, 0.247, 6.9, 0.35, 6.8], "250 to 300": [7.1, 0.275, 6.9, 0.34, 13.1], "300 to 350": [7.1, 0.3, 7.1, 0.36, 13.1], "350 to 400": [7.7, 0.311, 7.4, 0.37, 14.6], "400 to 450": [7.5, 0.32, 6.9, 0.36, 12.1], "450 to 500": [7.2, 0.302, 5.8, 0.34, 10.4], "500 to 550": [6.8, 0.276, 4.6, 0.32, 8.9], "550 to 600": [6.1, 0.264, 3.6, 0.29, 5.5], "600 to 650": [4.6, 0.246, 2.3, 0.28, 4.7], "650 to 700": [3.2, 0.257, 1.5, 0.24, 1.9], "700 to 750": [3.4, 0.261, 1.4, 0.23, 1.8], "750 to 800": [2.8, 0.176, 0.7, 0.15, 1.3], "800 to 850": [1.1, 0.077, 0.1, 0.06, 0.5], "850 to 900": [0.1, 0.017, 0.0, 0.03, 0.1]}}, "dielectric_response": {"method": "Perturbation theory in r²SCAN+rVV10 by our DFT code, on a shifted 2×2×2 mesh, with the ions' part from the harmonic modes at Γ. One soft mode can dominate that part in a cell, so these are medians over every cell.", "known_error": "These weren't themselves checked against measurements. In 356 oxide cells both constants were a median 2% above those of a method in VASP, whose static constant erred by about 25% against measured oxides. That one was 1.6 to 1.8 times too high for five of nine films with much La or Zr, and only 0.4 to 0.6 of the four highest measured constants, those of Nb₂O₅, SrTa₂O₆, LaLuO₃ and a bismuth borate.", "electronic_dielectric_constant": 4.15, "static_dielectric_constant": 18.1, "mean_born_charges_e": {"Hf": 4.9, "Mg": 2.19, "O": -2.42}}, "notes_on_the_results": {"remarks": ["2 of the 6 melts showed Bragg peaks at first, and ended amorphous only when cooled again, faster."]}, "run_times": ["r²SCAN+rVV10 relaxation, perturbation theory with a field and Allen–Feldman sums in our DFT code, 6 runs (100 atoms): 727 to 975 s each on 16 vCPUs (AMD EPYC)."]}